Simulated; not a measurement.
{"formula": "Ti5AgZn6", "space_group": "Immm", "property": "plasma frequency and Fermi velocity", "method": {"name": "r²SCAN", "program": "The DFT code and BoltzTraP2 26.3.1", "known_error": "In our tests on 28 metals, its plasma frequencies missed the measured ones by 13% in the median and were mostly too high, most of all in the magnets Fe and FeSn, at 1.7 and 2.6 times the measured."}, "notes": ["BoltzTraP2 interpolated the bands from 270 irreducible k-points. The sums over the Fermi surface are at 300 K, without spin–orbit coupling. The plasma frequency is Drude's, unscreened. All electrons are taken to have one mean free path λ, which isn't calculated. Correlations that make electrons heavier are left out.", "These are the figures of the magnetic order that is given, and can change much with that order.", "The remaining notes are on the crystal's structure and ground state.", "r²SCAN can give a metal moments that are too large, or that the real one lacks, and can choose the wrong order."], "caution": "The crystal's structure or ground state is in some doubt; see the notes after the results.", "values": {"plasma_frequency_eV": 2.81, "rms_fermi_velocity_1e5_m_per_s": 2.95, "resistivity_times_mean_free_path_1e-16_ohm_m2": 19.9, "lowest_plasma_frequency_eV": 1.61, "highest_plasma_frequency_eV": 3.96, "resistivity_times_mean_free_path_along_best_axis_1e-16_ohm_m2": 10.5, "resistivity_times_mean_free_path_along_worst_axis_1e-16_ohm_m2": 52.9}, "structure": {"cell": {"a": 4.011, "b": 7.586, "c": 12.173}, "sites": [["Ti", "2a", 0, 0, 0], ["Ti", "4i", 0, 0, 0.3217], ["Ti", "4j", 0.5, 0, 0.1611], ["Ag", "2d", 0.5, 0, 0.5], ["Zn", "4h", 0, 0.2415, 0.5], ["Zn", "8l", 0, 0.2549, 0.1656]], "relaxed_in": "r²SCAN", "starting_structure": "a calculated one from the Alexandria database"}, "ground_state": {"method": "r²SCAN", "program": "dft", "energy_above_hull_meV_per_atom": 65, "magnetic_order": "antiferromagnetic", "kind_of_order_is_decided_in_this_method": false}, "notes_on_the_results": {"notes": ["The plasma frequency is 3.96 eV along a, 2.33 along b and 1.61 along c, with a root mean square of 2.81. On their own k-mesh, these sums have 0.54 states per eV and atom at the Fermi level.", "The resistivity times λ is 10.5 × 10⁻¹⁶ Ω m² along a, 27.1 along b and 52.9 along c, with a harmonic mean of 19.9.", "The remaining notes are on the crystal's structure and ground state.", "The crystal's relaxation moved far from the starting structure.", "The magnetic order is undecided, since the lowest states are too close to rank with confidence."]}, "run_times": {"this_property": ["r²SCAN single point with band energies, 5 runs (24 atoms, 270 k-points, spin-polarised): from 51 s (bands at 48 k-points) to 2.9 min (bands at 320 k-points) on 16 vCPUs (AMD EPYC), summing to 9.0 min.", "BoltzTraP2, band interpolation and Boltzmann transport, 3 runs (24 atoms, 28 bands): from 5 s (48 irreducible k-points) to 5 s (270 irreducible k-points) on 4 vCPUs (Intel Xeon), summing to 15 s.", "Together these used 2.4 vCPU-hours."]}}